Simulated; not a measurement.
{"formula": "Na2CeInSe4", "space_group": "P2/m", "property": "orbital make-up of the electronic states", "method": {"name": "r²SCAN+rVV10, with Löwdin's projections of the states", "program": "our DFT code", "known_error": "In our tests on 61 crystals, our DFT code and VASP agreed within 0.05 eV on a centre and 1 point on a share nine times in ten, but another choice of orbitals often changes a share by 10 to 60% of itself, and typically moves a centre by 0.1 eV, or by 0.3 for an early metal's d and 0.7 for a metal's p."}, "notes": ["Our DFT code projects the states on free atoms' orbitals, made orthogonal by Löwdin's method, and our own script averages over energy, so counts and shares are approximate.", "A shell's centre is the mean energy of the middle 80% of its filled states, over all its element's atoms, and its marks are the means around their 10% and 90% points. Its count includes its share of the bonds, so a formally empty shell has one too.", "Energies are from the Fermi level, and states are counted down to −12 eV, or −17 for Ce 5d, In 5s, In 5p and Se 4p. A shell may have gaps between its marks, so its centre is a mean and needn't be a level. Weight in a distant band can pull a mark far out, and the centre too.", "Densities of states are of both spins, and are converged to about 5%, except beside narrow peaks and in dips. Those at the Fermi level are averaged over about 0.1 eV, so beside a steep edge they take in its tail.", "The rest of the states lies in shells that aren't named, such as most elements' outer s, or in no orbital, as between the atoms. Most metals' empty p shells aren't projected on, so their neighbours' counts and shares take in part of that weight.", "The d shell of Ce is wide enough to take in part of the neighbours' states, so its weight in the filled states and at the Fermi level can be too high.", "These states are calculated without spin–orbit coupling, which would split Ce 4f, In 5p and Se 4p.", "The remaining notes are on the crystal's structure and ground state.", "r²SCAN leaves the 4f electron of trivalent Ce at the Fermi level, which can make an insulator a metal. A partly filled 4f shell has several states in r²SCAN, and a calculation can end in one that is up to 0.1 eV per atom above the lowest.", "r²SCAN+rVV10 can give a metal moments that are too large, or that the real one lacks, and can choose the wrong order."], "caution": "Some of these results are doubtful; see the notes after them.", "structure": {"cell": {"a": 7.144, "b": 4.129, "c": 7.347, "beta": 109.25}, "sites": [["Na", "1a", 0, 0, 0], ["Na", "1e", 0.5, 0.5, 0], ["Ce", "1f", 0, 0.5, 0.5], ["In", "1g", 0.5, 0, 0.5], ["Se", "2m", 0.2568, 0, 0.7403], ["Se", "2n", 0.2736, 0.5, 0.2713]], "relaxed_in": "r²SCAN+rVV10", "starting_structure": "a calculated one from the Alexandria database"}, "values": {"filled_shells": {"Ce 5d": {"electrons_per_atom": 1.8, "centre_eV": null, "lower_mark_eV": null, "upper_mark_eV": -2.2}, "Ce 4f": {"electrons_per_atom": 1.2, "centre_eV": -0.35, "lower_mark_eV": -2.2, "upper_mark_eV": 0.0}, "In 5s": {"electrons_per_atom": 1.0, "centre_eV": -6.49, "lower_mark_eV": -11.4, "upper_mark_eV": -5.1}, "In 5p": {"electrons_per_atom": 1.5, "centre_eV": null, "lower_mark_eV": null, "upper_mark_eV": -3.0}, "Se 4p": {"electrons_per_atom": 4.8, "centre_eV": -2.82, "lower_mark_eV": -4.6, "upper_mark_eV": -1.8}}, "states_at_the_fermi_level_per_eV_per_atom": 0.32, "mean_states_per_eV_per_atom_in_ranges_from_the_fermi_level": {"−1.5 to 0 eV": 0.085, "−0.3 to 0 eV": 0.41, "0 to 0.3 eV": 0.099, "0 to 1.5 eV": 0.42}, "shares_at_the_fermi_level_percent": {"Ce 4f": 92, "In 5s": 3, "Se 4p": 2, "Ce 5d": 2, "the rest": 1}, "states_at_the_fermi_level_per_eV_per_atom_of_its_element": {"Ce 5d": 0.043, "Ce 4f": 2.36, "In 5s": 0.086, "In 5p": 0.002, "Se 4p": 0.013}}, "ground_state": {"method": "r²SCAN+rVV10", "program": "our DFT code", "energy_above_hull_meV_per_atom": 40, "magnetic_order": "ferromagnetic", "kind_of_order_is_decided_in_this_method": false}, "notes_on_the_results": {"notes": ["Part of Ce 5d lies far down, among the s bands, which pull its lower mark down to −12.4 eV, and can pull its centre too, which comes out at −4.13 eV, so neither is given as a value.", "Part of In 5p lies far down, among the s bands, which pull its lower mark down to −13.2 eV, and can pull its centre too, which comes out at −6.14 eV, so neither is given as a value.", "Averaged over about 0.1 eV, the curve that gives the ranges' means has 0.603 at its own Fermi level, so the figures at the Fermi level depend much on how the states are smeared and sampled.", "Within 1.5 eV of the Fermi level the density of states, per eV and atom and averaged over about 0.1 eV, is highest (1.51) at +1.10 eV. It stays above half of that from +0.93 to +1.23 eV. Unaveraged, it is under 0.002, as in a gap or a very light band, from about −1.40 to −0.25 eV.", "The remaining notes are on the crystal's structure and ground state.", "The magnetic order is undecided, since the lowest states are too close to rank with confidence."]}, "run_times": {"this_property": ["Our DFT code, r²SCAN+rVV10 single point with density of states (8 atoms, 270 k-points, 1,600-point k-mesh for the density of states, spin-polarised): 49 s on 16 vCPUs (AMD EPYC)."]}}